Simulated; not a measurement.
{"formula": "Sr3SnN", "space_group": "Pm-3m", "property": "orbital make-up of the electronic states", "method": {"name": "r²SCAN+rVV10, with Löwdin's projections of the states", "program": "our DFT code", "known_error": "In our tests on 61 crystals, our DFT code and VASP agreed within 0.05 eV on a centre and 1 point on a share nine times in ten, but another choice of orbitals often changes a share by 10 to 60% of itself, and typically moves a centre by 0.1 eV, or by 0.3 for an early metal's d and 0.7 for a metal's p."}, "notes": ["Our DFT code projects the states on free atoms' orbitals, made orthogonal by Löwdin's method, and our own script averages over energy, so counts and shares are approximate.", "A shell's centre is the mean energy of the middle 80% of its filled states, over all its element's atoms, and its marks are the means around their 10% and 90% points. Its count includes its share of the bonds, so a formally empty shell has one too.", "What a shell has below the lowest energy that is counted, as in the 2s bands of N, O and F, is left out, so its count can be short.", "Energies are from the Fermi level, and states are counted down to −12 eV, or −17 for Sn 5s. A shell may have gaps between its marks, so its centre is a mean and needn't be a level. Weight in a distant band can pull a mark far out, and the centre too.", "Densities of states are of both spins, and are converged to about 5%, except beside narrow peaks and in dips. Those at the Fermi level are averaged over about 0.1 eV, so beside a steep edge they take in its tail.", "The rest of the states lies in shells that aren't named, such as most elements' outer s, or in no orbital, as between the atoms. Most metals' empty p shells aren't projected on, so their neighbours' counts and shares take in part of that weight.", "The empty d shell of Sr is projected on for the shares, and not for the counts.", "The d shell of Sr is wide enough to take in part of the neighbours' states, so its weight at the Fermi level can be too high.", "These states are calculated without spin–orbit coupling, which would split Sn 5p."], "caution": "The crystal's structure or ground state is in some doubt; see the notes after the results.", "structure": {"cell": {"a": 5.212}, "sites": [["Sr", "3c", 0, 0.5, 0.5], ["Sn", "1a", 0, 0, 0], ["N", "1b", 0.5, 0.5, 0.5]], "relaxed_in": "r²SCAN+rVV10", "starting_structure": "a calculated one, made by putting other elements into a structure from the Materials Project or the Crystallography Open Database and relaxing it with the learned potential PET-OMat"}, "values": {"filled_shells": {"Sn 5s": {"electrons_per_atom": 1.7, "centre_eV": -6.19, "lower_mark_eV": -6.5, "upper_mark_eV": -5.6}, "Sn 5p": {"electrons_per_atom": 4.0, "centre_eV": -0.62, "lower_mark_eV": -1.7, "upper_mark_eV": -0.1}, "N 2p": {"electrons_per_atom": 4.8, "centre_eV": -0.88, "lower_mark_eV": -1.8, "upper_mark_eV": -0.3}}, "states_at_the_fermi_level_per_eV_per_atom": 0.76, "mean_states_per_eV_per_atom_in_ranges_from_the_fermi_level": {"−1.5 to 0 eV": 1.12, "−0.3 to 0 eV": 1.32, "0 to 0.3 eV": 0.49, "0 to 1.5 eV": 0.14}, "shares_at_the_fermi_level_percent": {"Sn 5p": 49, "Sr 4d": 36, "N 2p": 12, "the rest": 3}, "states_at_the_fermi_level_per_eV_per_atom_of_its_element": {"Sr 4d": 0.45, "Sn 5s": 0.008, "Sn 5p": 1.85, "N 2p": 0.47}}, "ground_state": {"method": "r²SCAN+rVV10", "program": "our DFT code", "energy_above_hull_meV_per_atom": 10, "magnetic_order": "ferromagnetic", "kind_of_order_is_decided_in_this_method": false}, "notes_on_the_results": {"notes": ["Within 1.5 eV of the Fermi level the density of states, per eV and atom and averaged over about 0.1 eV, is highest (2.13) at −0.40 eV. It stays above half of that from −0.78 to −0.08 eV. Within 1.5 eV of the Fermi level it is lowest (0.001) at +1.10 eV.", "The remaining notes are on the crystal's structure and ground state.", "The magnetic order is undecided, since the lowest states are too close to rank with confidence. DFT often gives a metal weak moments that the real one lacks, so this one's may not be real.", "The moments vanish in a run with spin–orbit coupling, so the magnetic order that is given may exist only without it."]}, "run_times": {"this_property": ["Our DFT code, r²SCAN+rVV10 single point with density of states, 2 runs (5 atoms, 7×7×7 k-mesh, 13×13×13 k-mesh for the density of states, spin-polarised): 14 to 15 s each on 16 vCPUs (AMD EPYC).", "Of these, the runs added for the analysis of the shells (methods run: r²SCAN+rVV10) used 4.0 vCPU-minutes.", "Of these, the runs added for the analysis of the Fermi level (methods run: r²SCAN+rVV10) used 3.7 vCPU-minutes.", "A calculation may also rest on runs that weren't added for it."]}}